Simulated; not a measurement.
{"material": "ZrO2 with Sr on 3.12% of the cation sites and Mo on 3.12% of the cation sites, stress-free", "wanted": "its permittivity, stiffness and piezoelectric constants", "series": ["Fluorite oxides with 1 Sr on cation sites and 1 Mo on cation sites, in a cell of 32 formula units, stress-free: the host changes", "ZrO2 with 1 X on cation sites and 1 Mo on cation sites, in a cell of 32 formula units, stress-free: the element X changes", "ZrO2 with n Sr on cation sites and n Mo on cation sites, in a cell of 32 formula units, stress-free: the number n changes"], "method": "Plane-wave PAW DFT in our DFT code, at 0 K, in a neutral periodic cell of 32 formula units, Zr30SrMoO64, with a smooth cutoff centred at 570 eV (510 in HSE06). Structures were searched with the learned potential PET-MAD, and relaxed on the forces of r²SCAN+rVV10. The cations are in one fixed quasi-random arrangement. The search for the tetragonal phase leans against forms in which Hf and Zr lose their eighth bond, so such a form can lie lower. The cell's edges are relaxed and its angles held, but for the monoclinic one. Values in r²SCAN, PBEsol, LDA and HSE06 are each relaxed again in that functional, on its own lattice. Gaps are between the last filled and the first empty level on four k-points that include Γ, after a search for lower electronic states. Optical permittivities and Born charges are by perturbation theory, on k-points that our DFT code refines. The ions' harmonic response, the stiffness and the Berry phases are by finite differences on the k-point (¼, ¼, ¼), and in HSE06 on those four points.", "definitions": "Permittivities are relative and at fixed strain, stiffnesses are at fixed field, and piezoelectric constants are the proper ones. All are those of one domain, with no part from moving walls, hopping defects or a change of phase. Axes 1, 2 and 3 are x, y and z, which lie along or near each cell's a, b and c. In the polar phase a is the long axis, and c points along the polarisation as counted from the fluorite structure. The tetragonal phase has a cell like the fluorite's, and its fourfold axis is that of its largest shift, which is usually a. d33f is along c, with the plane across it clamped. A mean is a third of the trace. The effective polar frequency is that at which one vibration with all the Born charges' strength would give the ions' part of the permittivity. The shifts are means along axis 3, for a field or a strain along it, and linearity is tested only there. Coordinations are Hoppe's effective ones.", "known_errors": ["Mean errors of r²SCAN+rVV10 against measurements at room temperature, with marks that were set beforehand: monoclinic and polar fluorites' static permittivity, 17% on 4 values (mark 25%); bulk yttria-stabilised zirconia's static permittivity, 21% on 4 values (mark 20%) and 44% on 1 change with doping, which misses; doped tetragonal and cubic films' static permittivity, 41% on 6 values (mark 25%), which misses; yttria-stabilised zirconia's optical permittivity, 9% on 1 value (mark 10%).", "For HfO2 and its alloys alone, the sizes were off by these amounts: static permittivity −31 to +145% (8 values).", "For ZrO2 and its alloys alone, the sizes were off by these amounts: static permittivity −11 to +27% (6 values); optical permittivity +9% (1 value).", "Laboratories differ by up to about half on these permittivities. Stiffnesses, piezoelectric constants, strained films and uncompensated vacancies weren't checked against measurements.", "Against denser k-meshes, in one or two doped cells, the semilocal permittivities, stiffnesses and e33 moved by 0.2% at most, and the shears' e by under 2%, but the one k-point splits tetragonal HfO2's two equal principal values by up to 6%.", "In 16 polar cells VASP, along our DFT code's patterns of shifts, differed on average by 2.9% in the ions' part of ε33, 3.7% in e33 and 0.6% in C33.", "In 3 doped hafnias, the standard deviation between two or three quasi-random arrangements was 0 to 2% in the monoclinic phase's mean static permittivity, 1 to 5% in the polar one's, 18 to 39% in the tetragonal one's and 7 to 43% in e33.", "In 5 doped zirconias, the standard deviation between two or three quasi-random arrangements was 0 to 1% in the monoclinic phase's mean static permittivity, 1 to 10% in the polar one's, 2 to 7% in the tetragonal one's and 3 to 32% in e33."], "phases": {"polar orthorhombic (Pca2₁)": {"mean_static_permittivity": {"r²SCAN+rVV10": 27.2, "r²SCAN": 29.3, "PBEsol": 28.5, "LDA": 26.1, "HSE06": 27.4}, "static_permittivity_11_22_33": {"r²SCAN+rVV10": [22.6, 28.8, 30.1], "r²SCAN": [23.0, 31.3, 33.7], "PBEsol": [24.0, 31.0, 30.6], "LDA": [22.5, 28.2, 27.6], "HSE06": [21.7, 29.8, 30.5]}, "mean_optical_permittivity": {"r²SCAN+rVV10": 5.13, "r²SCAN": 5.1, "PBEsol": 5.61, "LDA": 5.61, "HSE06": 4.68}, "e33_C_per_m2": {"r²SCAN+rVV10": -1.99, "r²SCAN": -2.29, "PBEsol": -1.81, "LDA": -1.95, "HSE06": -1.75}, "e31_C_per_m2": {"r²SCAN+rVV10": -2.57, "r²SCAN": -3.77, "PBEsol": -2.34, "LDA": -1.66, "HSE06": -2.87}, "e32_C_per_m2": {"r²SCAN+rVV10": -2.18, "r²SCAN": -2.65, "PBEsol": -2.01, "LDA": -1.79, "HSE06": -1.98}, "e15_C_per_m2": {"r²SCAN+rVV10": -0.32, "r²SCAN": -0.49, "PBEsol": -0.31, "LDA": -0.19, "HSE06": -0.49}, "e24_C_per_m2": {"r²SCAN+rVV10": 0.81, "r²SCAN": 0.75, "PBEsol": 0.85, "LDA": 0.84, "HSE06": 0.56}, "d33_pm_per_V": {"r²SCAN+rVV10": -3.2, "r²SCAN": -3.4, "PBEsol": -2.8, "LDA": -3.9, "HSE06": -2.4}, "d31_pm_per_V": {"r²SCAN+rVV10": -6.1, "r²SCAN": -14.0, "PBEsol": -5.5, "LDA": -2.2, "HSE06": -10.1}, "d32_pm_per_V": {"r²SCAN+rVV10": -3.0, "r²SCAN": -3.3, "PBEsol": -2.9, "LDA": -2.6, "HSE06": -2.1}, "d15_pm_per_V": {"r²SCAN+rVV10": -4.0, "r²SCAN": -7.7, "PBEsol": -4.1, "LDA": -2.2, "HSE06": -8.6}, "d24_pm_per_V": {"r²SCAN+rVV10": 9.9, "r²SCAN": 9.3, "PBEsol": 11.2, "LDA": 10.4, "HSE06": 7.2}, "d33f_pm_per_V": {"r²SCAN+rVV10": -5.74, "r²SCAN": -6.82, "PBEsol": -5.36, "LDA": -5.61, "HSE06": -4.87}, "C11_C22_C33_GPa": {"r²SCAN+rVV10": [318, 363, 348], "r²SCAN": [247, 349, 344], "PBEsol": [314, 353, 340], "LDA": [368, 375, 349], "HSE06": [248, 364, 359]}, "C23_C13_C12_GPa": {"r²SCAN+rVV10": [118, 91, 122], "r²SCAN": [107, 61, 86], "PBEsol": [119, 96, 124], "LDA": [129, 117, 152], "HSE06": [117, 64, 93]}, "C44_C55_C66_GPa": {"r²SCAN+rVV10": [82, 80, 116], "r²SCAN": [80, 67, 108], "PBEsol": [77, 75, 111], "LDA": [82, 86, 122], "HSE06": [80, 57, 99]}, "Hill_bulk_and_shear_moduli_GPa": {"r²SCAN+rVV10": [187, 100], "r²SCAN": [156, 93], "PBEsol": [186, 95], "LDA": [209, 103], "HSE06": [165, 90]}, "gap_eV": {"r²SCAN+rVV10": 2.15, "r²SCAN": 2.21, "PBEsol": 1.87, "LDA": 1.84, "HSE06": 3.48}, "lattice_constants_A": {"r²SCAN+rVV10": [5.286, 5.074, 5.099], "r²SCAN": [5.308, 5.086, 5.115], "PBEsol": [5.27, 5.064, 5.087], "LDA": [5.222, 5.028, 5.046], "HSE06": [5.319, 5.074, 5.106]}, "what_explains_them_in_r²SCAN+rVV10": {"volume_per_cation_site_A3": 34.19, "density_g_per_cm3": 5.986, "by_element": {"Sr": {"coordination": 6.8, "bond_A": 2.389, "bader_charge_e": 1.59, "mean_born_charge_e": 2.66, "shift_against_O_pm_per_MV_per_cm": 1.13, "shift_against_O_pm_per_percent_of_strain": -2.47}, "Zr": {"coordination": 6.6, "bond_A": 2.144, "bader_charge_e": 2.69, "mean_born_charge_e": 5.39, "shift_against_O_pm_per_MV_per_cm": 1.03, "shift_against_O_pm_per_percent_of_strain": -1.34}, "Mo": {"coordination": 5.8, "bond_A": 1.953, "bader_charge_e": 2.85, "mean_born_charge_e": 6.43, "shift_against_O_pm_per_MV_per_cm": 1.19, "shift_against_O_pm_per_percent_of_strain": -1.81}, "O": {"coordination": 3.3, "bond_A": 2.134, "bader_charge_e": -1.33, "mean_born_charge_e": -2.67}}, "largest_shear_stress_that_the_held_shape_leaves_GPa": 0.4, "anions'_mean_polar_shift_A": 0.281, "effective_polar_frequency_per_cm": 291, "ions'_part_of_the_permittivity_33": {"linear": 25.1, "between fields of ±1 MV/cm": 25.1}, "with_the_ions_clamped": {"e33_C_per_m2": 0.65, "C33_GPa": 418}, "ions'_part_of_e33_C_per_m2": {"linear": -2.64, "between strains of ±0.5%": -2.64}}}, "tetragonal (P4₂/nmc)": {"mean_static_permittivity": {"r²SCAN+rVV10": 40.9, "r²SCAN": 45.4, "PBEsol": 43.8, "LDA": 37.2, "HSE06": 43.5}, "static_permittivity's_principal_values": {"r²SCAN+rVV10": [20.6, 47.7, 54.5], "r²SCAN": [20.3, 53.6, 62.2], "PBEsol": [22.4, 49.9, 59.2], "LDA": [24.0, 39.9, 47.6], "HSE06": [20.7, 50.9, 58.8]}, "mean_optical_permittivity": {"r²SCAN+rVV10": 5.1, "r²SCAN": 5.07, "PBEsol": 5.59, "LDA": 5.61, "HSE06": 4.71}, "Hill_bulk_and_shear_moduli_GPa": {"r²SCAN+rVV10": [183, 64]}, "gap_eV": {"r²SCAN+rVV10": 2.73, "r²SCAN": 2.75, "PBEsol": 2.43, "LDA": 2.34, "HSE06": 3.99}, "lattice_constants_A": {"r²SCAN+rVV10": [5.216, 5.109, 5.097], "r²SCAN": [5.245, 5.119, 5.109], "PBEsol": [5.192, 5.097, 5.085], "LDA": [5.117, 5.062, 5.045], "HSE06": [5.226, 5.102, 5.093]}, "share_of_Hf_and_Zr_with_eight_bonds_of_those_that_vacancies_allow": {"r²SCAN+rVV10": 0.93, "r²SCAN": 0.93, "PBEsol": 0.93, "LDA": 1.0, "HSE06": 0.93}, "what_explains_them_in_r²SCAN+rVV10": {"volume_per_cation_site_A3": 33.96, "density_g_per_cm3": 6.027, "by_element": {"Sr": {"coordination": 7.9, "bond_A": 2.427, "bader_charge_e": 1.59, "mean_born_charge_e": 2.57, "shift_against_O_pm_per_MV_per_cm": 1.79}, "Zr": {"coordination": 6.6, "bond_A": 2.152, "bader_charge_e": 2.7, "mean_born_charge_e": 5.46, "shift_against_O_pm_per_MV_per_cm": 1.97}, "Mo": {"coordination": 4.0, "bond_A": 1.795, "bader_charge_e": 2.8, "mean_born_charge_e": 5.69, "shift_against_O_pm_per_MV_per_cm": 1.2}, "O": {"coordination": 3.2, "bond_A": 2.133, "bader_charge_e": -1.33, "mean_born_charge_e": -2.69}}, "anions'_mean_tetragonal_shift_along_a_b_c_A": [0.26, 0.08, 0.02], "effective_polar_frequency_per_cm": 228, "ions'_part_of_the_permittivity_33": {"linear": 48.3, "between fields of ±1 MV/cm": 48.4}}}, "monoclinic (P2₁/c)": {"mean_static_permittivity": {"r²SCAN+rVV10": 20.9, "r²SCAN": 21.3, "PBEsol": 21.8, "LDA": 20.5, "HSE06": 20.5}, "static_permittivity's_principal_values": {"r²SCAN+rVV10": [16.8, 22.1, 23.8], "r²SCAN": [17.2, 22.4, 24.3], "PBEsol": [17.6, 22.9, 24.9], "LDA": [16.6, 21.5, 23.4], "HSE06": [16.8, 21.4, 23.5]}, "mean_optical_permittivity": {"r²SCAN+rVV10": 5.0, "r²SCAN": 4.94, "PBEsol": 5.43, "LDA": 5.44, "HSE06": 4.56}, "Hill_bulk_and_shear_moduli_GPa": {"r²SCAN+rVV10": [155, 89]}, "gap_eV": {"r²SCAN+rVV10": 2.07, "r²SCAN": 2.06, "PBEsol": 1.78, "LDA": 1.78, "HSE06": 3.19}, "lattice_constants_A": {"r²SCAN+rVV10": [5.28, 5.136, 5.245], "r²SCAN": [5.331, 5.164, 5.239], "PBEsol": [5.291, 5.138, 5.224], "LDA": [5.23, 5.093, 5.193], "HSE06": [5.341, 5.164, 5.205]}, "what_explains_them_in_r²SCAN+rVV10": {"angles_deg": [90.0, 90.0, 98.9], "volume_per_cation_site_A3": 35.13, "density_g_per_cm3": 5.826, "by_element": {"Sr": {"coordination": 6.8, "bond_A": 2.375, "bader_charge_e": 1.58, "mean_born_charge_e": 2.63, "shift_against_O_pm_per_MV_per_cm": 0.46}, "Zr": {"coordination": 6.7, "bond_A": 2.142, "bader_charge_e": 2.68, "mean_born_charge_e": 5.33, "shift_against_O_pm_per_MV_per_cm": 0.6}, "Mo": {"coordination": 5.9, "bond_A": 1.959, "bader_charge_e": 2.84, "mean_born_charge_e": 6.46, "shift_against_O_pm_per_MV_per_cm": 0.62}, "O": {"coordination": 3.3, "bond_A": 2.135, "bader_charge_e": -1.33, "mean_born_charge_e": -2.64}}, "largest_shear_stress_that_the_held_shape_leaves_GPa": 0.6, "effective_polar_frequency_per_cm": 339, "ions'_part_of_the_permittivity_33": {"linear": 16.9, "between fields of ±1 MV/cm": 16.9}}}}, "changes": {"from": "ZrO2, stress-free", "the polar phase's mean static permittivity": {"r²SCAN+rVV10": 2.2, "r²SCAN": 3.5, "PBEsol": 2.1, "LDA": 1.6, "HSE06": 2.6, "methods_agree_on_the_sign": "yes"}, "the polar phase's e33, in C/m²": {"r²SCAN+rVV10": -0.33, "r²SCAN": -0.81, "PBEsol": -0.25, "LDA": -0.17, "HSE06": -0.34, "methods_agree_on_the_sign": "yes"}, "the polar phase's d33 with its plane clamped, in pm/V": {"r²SCAN+rVV10": -1.31, "r²SCAN": -2.92, "PBEsol": -1.07, "LDA": -0.85, "HSE06": -1.31, "methods_agree_on_the_sign": "yes"}, "the tetragonal phase's mean static permittivity": {"r²SCAN+rVV10": -7.8, "r²SCAN": -11.4, "PBEsol": -7.7, "LDA": -3.0, "HSE06": -8.8, "methods_agree_on_the_sign": "yes"}, "the monoclinic phase's mean static permittivity": {"r²SCAN+rVV10": 1.1, "r²SCAN": 1.2, "PBEsol": 1.2, "LDA": 1.0, "HSE06": 1.3, "methods_agree_on_the_sign": "yes"}}, "r²SCAN+rVV10_structure_of_the_polar_phase": {"cell_A": [[10.571, 0.0, 0.0], [0.0, 10.148, 0.0], [0.0, 0.0, 10.199]], "fractional_positions": {"Sr": "0.9905 0.9955 0.9976", "Zr": "0.9827 0.9912 0.5005; 0.0163 0.7569 0.7481; 0.0134 0.7604 0.2493; 0.9864 0.4924 0.9997; 0.9857 0.4905 0.4997; 0.0191 0.2543 0.7447; 0.0166 0.2597 0.2510; 0.7650 0.9869 0.7490; 0.7651 0.9931 0.2527; 0.7383 0.7622 0.0087; 0.7345 0.7585 0.4991; 0.7655 0.4928 0.2482; 0.7291 0.2559 0.0042; 0.7364 0.2562 0.4977; 0.4854 0.9913 0.9992; 0.4843 0.9951 0.4998; 0.5091 0.7595 0.7456; 0.5147 0.7610 0.2493; 0.4839 0.4924 0.0019; 0.4836 0.4960 0.4980; 0.5156 0.2557 0.7533; 0.5131 0.2601 0.2524; 0.2637 0.9883 0.7516; 0.2646 0.9915 0.2484; 0.2355 0.7567 0.9985; 0.2322 0.7589 0.4969; 0.2670 0.4885 0.7496; 0.2644 0.4934 0.2513; 0.2330 0.2605 0.0042; 0.2372 0.2569 0.4983", "Mo": "0.7680 0.4875 0.7510", "O": "0.8593 0.8384 0.8651; 0.8832 0.8529 0.6222; 0.8655 0.8578 0.3781; 0.8696 0.8440 0.1349; 0.9281 0.5764 0.8051; 0.8109 0.5846 0.5834; 0.9299 0.5933 0.3262; 0.8160 0.5874 0.0663; 0.8521 0.3624 0.8663; 0.8855 0.3572 0.6251; 0.8633 0.3592 0.3743; 0.8846 0.3585 0.1215; 0.9237 0.0942 0.7932; 0.8100 0.0851 0.5610; 0.9328 0.0924 0.3215; 0.8036 0.0990 0.0834; 0.6158 0.8792 0.8739; 0.6328 0.8926 0.6235; 0.6147 0.8924 0.3760; 0.6306 0.8987 0.1252; 0.6893 0.6318 0.8089; 0.5660 0.6608 0.5690; 0.6830 0.6592 0.3210; 0.5702 0.6586 0.0700; 0.6176 0.3968 0.8722; 0.6490 0.3984 0.6341; 0.6144 0.3950 0.3793; 0.6314 0.3944 0.1272; 0.6775 0.1521 0.8272; 0.5663 0.1644 0.5725; 0.6786 0.1611 0.3229; 0.5582 0.1647 0.0693; 0.3682 0.8542 0.8736; 0.3836 0.8569 0.6236; 0.3643 0.8579 0.3742; 0.3887 0.8568 0.1230; 0.4355 0.5925 0.8222; 0.3164 0.5935 0.5726; 0.4323 0.5937 0.3221; 0.3199 0.5921 0.0723; 0.3673 0.3563 0.8741; 0.3921 0.3591 0.6239; 0.3651 0.3589 0.3748; 0.3817 0.3572 0.1260; 0.4322 0.0884 0.8188; 0.3171 0.0911 0.5720; 0.4331 0.0921 0.3228; 0.3159 0.0876 0.0686; 0.1281 0.8787 0.8629; 0.1323 0.8927 0.6209; 0.1129 0.8947 0.3744; 0.1459 0.8784 0.1325; 0.1767 0.6447 0.8239; 0.0646 0.6580 0.5694; 0.1801 0.6579 0.3227; 0.0607 0.6619 0.0654; 0.1122 0.3870 0.8755; 0.1388 0.3921 0.6242; 0.1154 0.3943 0.3763; 0.1338 0.4098 0.1253; 0.1795 0.1528 0.8253; 0.0671 0.1615 0.5664; 0.1854 0.1595 0.3235; 0.0773 0.1799 0.0840"}}, "run_times": ["one phase's search with PET-MAD, and its r²SCAN+rVV10 relaxations in our DFT code, 6 runs (96 atoms): 230 to 653 s each on 8 vCPUs (AMD EPYC, Intel Xeon).", "r²SCAN+rVV10 relaxations and responses to fields and strains, for 3 phases, in our DFT code (96 atoms): 2,594 s on 16 vCPUs (AMD EPYC).", "the phases relaxed again in r²SCAN, in our DFT code, with steps from PET-MAD (96 atoms): 323 s on 8 vCPUs (Intel Xeon).", "r²SCAN relaxations and responses to fields and strains, for 3 phases, in our DFT code (96 atoms): 1,417 s on 16 vCPUs (AMD EPYC).", "the phases relaxed again in PBEsol, in our DFT code, with steps from PET-MAD (96 atoms): 278 s on 8 vCPUs (Intel Xeon).", "PBEsol relaxations and responses to fields and strains, for 3 phases, in our DFT code (96 atoms): 1,434 s on 16 vCPUs (Intel Xeon).", "the phases relaxed again in LDA, in our DFT code, with steps from PET-MAD (96 atoms): 181 s on 8 vCPUs (AMD EPYC).", "LDA relaxations and responses to fields and strains, for 3 phases, in our DFT code (96 atoms): 3,053 s on 16 vCPUs (Intel Xeon).", "HSE06 relaxations and responses to fields and strains, for 3 phases, in our DFT code (96 atoms): 13,606 s on 16 vCPUs (Intel Xeon)."]}